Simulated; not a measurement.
{"material": "amorphous SiO₂/largely crystalline HfO₂ with an oxide layer of 75% V and 25% Ta", "family": "dipole layers between amorphous silica and largely crystalline hafnia", "design": {"dopant": "Ta", "codopant": "V", "share": 75}, "added_cations_1e14_per_cm2": {"Ta": 1.81, "V": 5.44}, "method": "Learned potentials made this structure. NEP89 quenched the two films, and PET-MAD relaxed them, and then, with every mass set to 25 u, melted the middle of the stack at 5000 K, held it at 3200 K for 4.5 ps, cooled it to 1400 K in 9 ps and then to 100 K, and relaxed it. r²SCAN at 500 eV (PAW, Γ point, dipole correction) then relaxed it for up to 12 steps, towards 0.12 eV/Å. Atoms tagged 0 stayed where the potentials put them, and those tagged 2 moved as one body. The undoped stacks' and crystalline oxides' values were calculated beforehand in the DFT code, with the same PAW files. A threshold shift is the vacuum step of a blank, which is the same stack with a layer of HfO₂, less this stack's.", "check_against_measurements": "This method missed its check: for six elements, differences between mean shifts were 0.32 V off, where 0.25 was allowed and predicting no change gives 0.44. That supports a large change's direction, and not its size. The other quantities are unchecked. No measured shift was compared for V.", "limits": "There is no silicon channel, gate metal or fixed charge, and the layer was put at the interface by hand. The potentials have no explicit long-range electrostatics. PET-MAD's energies favour large dipoles more than r²SCAN's do, so it probably exaggerates differences between layers. The slab's free faces can set its gap. The melt's height is fixed by an assumed volume for each oxide, which the added thickness mostly repeats.", "note": "This is one small glass. Its step scatters from glass to glass by 0.6 to 1.2 V, depending on the layer, so only the mean of many is a prediction. A state's shares are as the DFT code divides it among the atoms, and another division would give other shares.", "zero_of_the_shifts": "The blank only adds HfO₂ to HfO₂, which should shift nothing, yet its vacuum step lies 0.26 ± 0.05 V from that of the stack with no layer, for an unknown cause. So the zero of these shifts is unsure by about that much, and those from the blank were mostly more negative than the measured ones.", "threshold_shift_of_all_cells_V": {"mean": -0.383, "standard_error": 0.068, "cells": 124, "mean_from_the_stack_with_no_layer": -0.123}, "r2SCAN": {"vacuum_step_hafnia_less_silica_eV": -1.693, "slab_gap_eV": 2.18, "highest_filled_state_shares": {"O": 0.93, "Si": 0.03, "Hf": 0.01, "V": 0.04, "Ta": 0.0}, "lowest_empty_state_shares": {"O": 0.25, "Si": 0.01, "Hf": 0.02, "V": 0.72, "Ta": 0.0}, "threshold_shift_V": -0.083, "largest_force_left_eV_per_angstrom": 0.083, "dopants": {"Ta": {"effective_coordination_number": 5.6, "oxygen_bond_angstrom": 1.974, "share_of_its_oxygens_on_Si": 0.25, "share_of_its_oxygens_on_Hf": 0.58}, "V": {"effective_coordination_number": 3.99, "oxygen_bond_angstrom": 1.717, "share_of_its_oxygens_on_Si": 0.26, "share_of_its_oxygens_on_Hf": 0.61}}, "Si_O_Si_bridges": 44, "oxygens_on_one_Si": 9, "O_O_bonds": 0}, "structure_from_the_learned_potentials": {"cell_angstrom": [10.5, 10.5, 31.0], "elements": "O O Si O Si Si Si O O O O Si O O O O O O O Si O Si O Si O Si Si O O Si O Si O O O O O Si O O Si O Si Si O O Si O O O O Si Si O O O Si O Si O O O O O O O O Si O Si Si O O O O O Hf O O Hf Hf Hf O O Hf O O O O O Hf O O Hf Hf Hf Hf O O O O O Hf O Hf O O O Hf O O O O O O O Hf Hf Hf Hf Hf O Hf Hf O O O O O O Hf O O Hf O O O Hf O O Hf O O O O V Ta V O O O O V O O O O Ta O O O O O O V V O O O O V O", "tags": "1010111001001001011010101001001001000011101110100000010011100111011000101121211111112112222112121211112112212112222211111121211111112111122111111111111111111111111111111111", "positions_angstrom": [[3.381, 1.499, 10.414], [4.858, 1.587, 7.957], [4.802, 6.662, 9.857], [4.294, 5.002, 7.035], [9.947, 1.386, 11.17], [2.464, 2.107, 11.643], [1.505, 7.418, 13.526], [9.667, 4.363, 6.44], [8.791, 8.791, 8.583], [1.0, 1.38, 11.535], [9.619, 6.216, 8.103], [8.195, 3.984, 7.06], [3.688, 5.775, 10.593], [8.882, 0.385, 5.488], [7.023, 5.058, 6.704], [9.636, 2.884, 10.651], [2.601, 3.229, 6.224], [2.955, 1.536, 13.106], [7.147, 2.018, 10.462], [2.325, 1.642, 6.324], [6.782, 0.108, 15.257], [7.65, 1.052, 6.334], [2.158, 6.432, 12.433], [9.894, 7.629, 8.839], [4.959, 4.787, 12.275], [5.708, 5.776, 7.292], [1.197, 8.036, 6.564], [9.521, 5.689, 12.386], [0.794, 8.129, 8.161], [0.125, 5.529, 7.009], [5.608, 7.623, 10.901], [8.999, 10.402, 8.589], [2.305, 1.253, 7.928], [1.305, 6.745, 15.052], [0.942, 1.291, 5.582], [7.701, 0.554, 7.886], [5.988, 5.991, 8.88], [3.509, 1.893, 8.834], [6.957, 9.933, 10.889], [8.093, 7.759, 11.846], [3.235, 5.154, 12.092], [0.524, 9.231, 5.711], [6.698, 8.515, 11.657], [5.965, 10.299, 13.898], [9.921, 7.411, 17.046], [8.339, 3.732, 8.657], [9.6, 7.223, 11.884], [3.242, 3.494, 8.844], [4.696, 9.592, 7.4], [5.389, 7.23, 6.63], [7.774, 2.646, 6.281], [4.857, 0.524, 6.699], [4.173, 8.086, 7.308], [7.62, 4.444, 11.172], [3.883, 7.493, 8.802], [3.593, 0.827, 5.716], [8.138, 3.289, 10.173], [1.756, 9.753, 16.081], [8.261, 4.724, 12.626], [1.544, 5.079, 7.669], [6.196, 0.616, 5.801], [8.796, 0.954, 12.26], [2.466, 3.719, 11.694], [10.182, 7.376, 10.399], [0.556, 6.672, 5.943], [9.539, 0.33, 10.023], [0.051, 7.931, 12.975], [10.387, 0.167, 6.068], [2.803, 8.039, 6.447], [2.924, 4.26, 7.439], [7.287, 0.863, 11.599], [10.269, 0.291, 7.679], [5.003, 2.735, 22.332], [8.559, 1.115, 22.675], [6.072, 4.476, 23.688], [10.042, 6.403, 20.155], [1.798, 6.222, 24.665], [5.005, 6.237, 22.21], [3.162, 4.104, 20.938], [1.534, 6.524, 20.867], [8.496, 8.954, 17.575], [6.518, 2.746, 19.079], [6.238, 8.886, 13.173], [8.514, 7.871, 22.672], [9.483, 0.973, 24.443], [6.351, 2.119, 17.125], [6.971, 10.198, 18.038], [6.071, 0.975, 23.695], [8.269, 2.723, 24.789], [3.127, 7.974, 24.626], [6.96, 6.228, 23.07], [5.325, 6.935, 17.921], [3.2, 4.15, 16.928], [1.798, 9.719, 24.668], [4.051, 7.988, 22.771], [6.961, 2.724, 23.07], [10.072, 2.925, 18.139], [8.267, 6.218, 24.785], [7.524, 6.121, 21.02], [0.976, 3.585, 14.77], [2.545, 9.766, 22.81], [8.14, 4.308, 19.069], [9.484, 4.474, 24.43], [5.128, 3.437, 14.765], [6.839, 5.944, 19.018], [3.123, 0.971, 24.616], [0.046, 2.716, 23.726], [7.734, 9.763, 21.173], [6.961, 9.725, 23.073], [8.464, 4.372, 22.663], [10.001, 2.871, 20.267], [8.266, 9.719, 24.796], [0.045, 6.221, 23.729], [0.045, 9.719, 23.738], [6.07, 7.975, 23.697], [0.758, 4.469, 25.502], [4.054, 4.48, 22.764], [4.076, 0.984, 22.817], [2.934, 1.221, 17.952], [9.244, 4.716, 20.834], [3.051, 3.448, 15.172], [5.145, 6.318, 15.027], [9.483, 7.974, 24.438], [8.992, 8.146, 20.641], [3.125, 4.475, 24.614], [0.52, 8.46, 21.056], [0.679, 1.409, 17.349], [0.454, 0.713, 21.049], [3.004, 8.159, 20.942], [7.198, 2.281, 20.912], [3.429, 4.331, 18.929], [5.025, 9.732, 22.243], [0.757, 0.974, 25.512], [8.905, 0.89, 20.545], [2.525, 6.271, 22.751], [2.24, 10.141, 18.969], [0.704, 4.636, 21.469], [1.797, 2.72, 24.663], [0.756, 7.968, 25.51], [9.411, 9.698, 19.281], [1.503, 2.721, 21.061], [1.79, 2.873, 19.003], [8.487, 1.758, 18.69], [2.514, 2.699, 22.86], [7.884, 7.652, 18.983], [5.359, 4.886, 13.934], [1.938, 9.853, 20.794], [6.089, 0.485, 16.841], [4.446, 10.23, 14.407], [9.438, 9.972, 16.11], [9.444, 5.42, 15.207], [7.112, 5.191, 13.651], [6.119, 6.752, 16.422], [3.318, 4.903, 13.838], [2.98, 1.038, 21.028], [8.947, 3.423, 13.402], [4.403, 2.275, 18.855], [2.626, 0.079, 14.371], [6.244, 1.0, 12.838], [7.15, 5.532, 16.965], [2.376, 5.988, 19.212], [2.93, 1.517, 15.833], [5.469, 4.507, 19.35], [2.288, 8.864, 13.632], [0.135, 6.145, 16.279], [9.808, 3.724, 14.88], [7.14, 8.09, 16.234], [0.278, 4.822, 17.383], [4.508, 0.072, 17.23], [9.236, 2.85, 16.192], [0.399, 0.265, 16.008], [0.665, 0.817, 14.437]]}, "structure_after_r2SCAN": {"cell_angstrom": [10.5, 10.5, 31.0], "elements": "O O Si O Si Si Si O O O O Si O O O O O O O Si O Si O Si O Si Si O O Si O Si O O O O O Si O O Si O Si Si O O Si O O O O Si Si O O O Si O Si O O O O O O O O Si O Si Si O O O O O Hf O O Hf Hf Hf O O Hf O O O O O Hf O O Hf Hf Hf Hf O O O O O Hf O Hf O O O Hf O O O O O O O Hf Hf Hf Hf Hf O Hf Hf O O O O O O Hf O O Hf O O O Hf O O Hf O O O O V Ta V O O O O V O O O O Ta O O O O O O V V O O O O V O", "tags": "1010111001001001011010101001001001000011101110100000010011100111011000101121211111112112222112121211112112212112222211111121211111112111122111111111111111111111111111111111", "positions_angstrom": [[3.43, 1.5, 10.413], [4.858, 1.587, 7.957], [4.825, 6.678, 9.86], [4.294, 5.002, 7.035], [10.023, 1.382, 11.147], [2.556, 2.11, 11.664], [1.589, 7.434, 13.55], [9.667, 4.363, 6.44], [8.791, 8.791, 8.583], [1.065, 1.443, 11.553], [9.619, 6.216, 8.103], [8.195, 3.984, 7.06], [3.766, 5.754, 10.626], [8.882, 0.385, 5.488], [7.023, 5.058, 6.704], [9.697, 2.864, 10.594], [2.601, 3.229, 6.224], [3.061, 1.457, 13.086], [7.21, 1.961, 10.441], [2.325, 1.642, 6.324], [6.952, 0.113, 15.233], [7.65, 1.052, 6.334], [2.311, 6.444, 12.514], [9.894, 7.629, 8.839], [5.114, 5.018, 12.37], [5.708, 5.776, 7.292], [1.197, 8.036, 6.564], [9.644, 5.617, 12.339], [0.794, 8.129, 8.161], [0.125, 5.529, 7.009], [5.641, 7.651, 10.892], [8.999, 10.402, 8.589], [2.305, 1.253, 7.928], [1.446, 6.775, 15.081], [0.942, 1.291, 5.582], [7.701, 0.554, 7.886], [5.988, 5.991, 8.88], [3.509, 1.893, 8.834], [7.087, 9.877, 10.911], [8.132, 7.635, 11.864], [3.39, 5.182, 12.171], [0.524, 9.231, 5.711], [6.778, 8.467, 11.669], [6.082, 10.272, 13.908], [10.109, 7.426, 17.09], [8.339, 3.732, 8.657], [9.664, 7.165, 11.88], [3.242, 3.494, 8.844], [4.696, 9.592, 7.4], [5.389, 7.23, 6.63], [7.774, 2.646, 6.281], [4.857, 0.524, 6.699], [4.173, 8.086, 7.308], [7.688, 4.339, 11.25], [3.883, 7.493, 8.802], [3.593, 0.827, 5.716], [8.181, 3.25, 10.166], [1.894, 9.759, 16.144], [8.414, 4.64, 12.658], [1.544, 5.079, 7.669], [6.196, 0.616, 5.801], [8.878, 0.966, 12.25], [2.656, 3.712, 11.81], [10.215, 7.386, 10.395], [0.556, 6.672, 5.943], [9.602, 0.308, 10.017], [0.116, 7.861, 12.985], [10.387, 0.167, 6.068], [2.803, 8.039, 6.447], [2.924, 4.26, 7.439], [7.372, 0.826, 11.595], [10.269, 0.291, 7.679], [5.409, 2.649, 22.461], [8.963, 1.05, 22.809], [6.472, 4.394, 23.825], [10.425, 6.322, 20.331], [2.198, 6.141, 24.802], [5.408, 6.159, 22.35], [3.577, 4.06, 21.072], [1.929, 6.441, 20.995], [8.743, 8.975, 17.751], [6.821, 2.613, 19.207], [6.362, 8.853, 13.197], [8.908, 7.784, 22.797], [9.883, 0.892, 24.579], [6.693, 2.16, 17.176], [7.209, 10.223, 18.119], [6.471, 0.894, 23.832], [8.669, 2.642, 24.926], [3.527, 7.892, 24.763], [7.36, 6.146, 23.206], [5.692, 6.827, 18.109], [3.542, 3.96, 17.064], [2.198, 9.638, 24.805], [4.447, 7.909, 22.906], [7.361, 2.643, 23.207], [10.267, 2.95, 18.23], [8.667, 6.136, 24.922], [7.91, 5.978, 21.146], [1.193, 3.586, 14.828], [2.944, 9.673, 22.939], [8.61, 4.259, 19.129], [9.884, 4.392, 24.566], [5.315, 3.397, 14.757], [7.269, 5.851, 19.136], [3.523, 0.89, 24.752], [0.446, 2.634, 23.863], [8.15, 9.708, 21.33], [7.361, 9.644, 23.21], [8.867, 4.293, 22.811], [10.405, 2.786, 20.354], [8.666, 9.638, 24.932], [0.445, 6.14, 23.866], [0.445, 9.638, 23.875], [6.47, 7.894, 23.833], [1.158, 4.387, 25.639], [4.459, 4.395, 22.908], [4.48, 0.902, 22.963], [3.23, 1.239, 18.015], [9.639, 4.612, 20.981], [3.277, 3.428, 15.258], [5.387, 6.235, 15.23], [9.883, 7.892, 24.575], [9.402, 8.09, 20.774], [3.525, 4.394, 24.751], [0.929, 8.4, 21.148], [0.974, 1.468, 17.479], [0.864, 0.646, 21.189], [3.409, 8.089, 21.046], [7.626, 2.271, 21.05], [3.825, 4.268, 19.064], [5.433, 9.649, 22.374], [1.157, 0.892, 25.648], [9.314, 0.846, 20.682], [2.922, 6.207, 22.885], [2.613, 10.162, 19.068], [1.094, 4.538, 21.616], [2.197, 2.639, 24.8], [1.156, 7.886, 25.647], [9.752, 9.663, 19.406], [1.912, 2.642, 21.189], [2.243, 2.821, 19.164], [8.796, 1.691, 18.805], [2.926, 2.628, 22.995], [8.232, 7.616, 19.153], [5.545, 4.912, 14.034], [2.366, 9.789, 20.902], [6.397, 0.535, 16.858], [4.57, 10.172, 14.438], [9.607, 10.104, 16.314], [9.641, 5.4, 15.246], [7.291, 5.128, 13.713], [6.435, 6.719, 16.579], [3.492, 4.916, 13.95], [3.4, 0.951, 21.177], [9.155, 3.387, 13.461], [4.792, 2.171, 18.998], [2.762, 0.08, 14.402], [6.312, 0.958, 12.82], [7.551, 5.549, 17.068], [2.737, 5.901, 19.331], [3.102, 1.487, 15.852], [5.889, 4.413, 19.427], [2.33, 8.893, 13.657], [0.318, 6.154, 16.317], [10.026, 3.702, 14.941], [7.368, 8.112, 16.383], [0.555, 4.845, 17.406], [4.8, 0.164, 17.185], [9.48, 2.831, 16.274], [0.596, 0.34, 16.136], [0.808, 0.865, 14.545]]}, "run_times": ["melt and quench of 2 cells with the learned potential PET-MAD, 64 runs (172 atoms): 4,335 to 5,712 s each on 4 vCPUs (AMD EPYC).", "r²SCAN relaxation, 128 runs (172 atoms): 114 to 1,247 s each on 16 vCPUs (AMD EPYC, Intel Xeon).", "HSE06 single point, 4 runs (172 atoms): 740 to 2,369 s each on 16 vCPUs (AMD EPYC, Intel Xeon)."]}